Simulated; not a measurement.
{"formula": "Cr2CoIr", "space_group": "Pmm2", "property": "plasma frequency and Fermi velocity", "method": {"name": "r²SCAN", "program": "The DFT code and BoltzTraP2 26.3.1", "known_error": "In our tests on 28 metals, its plasma frequencies missed the measured ones by 13% in the median and were mostly too high, most of all in the magnets Fe and FeSn, at 1.7 and 2.6 times the measured."}, "notes": ["BoltzTraP2 interpolated the bands from 1536 irreducible k-points. The sums over the Fermi surface are at 300 K, without spin–orbit coupling, averaged over magnetic domains. The plasma frequency is Drude's, unscreened. All electrons are taken to have one mean free path λ, which isn't calculated. Correlations that make electrons heavier are left out.", "These are the figures of the magnetic order that is given, and can change much with that order.", "The remaining notes are on the crystal's structure and ground state.", "r²SCAN puts the magnetic metals Cr, Fe and Co too low in energy beside many of their compounds, so one that has been made can seem unstable, most of all where that element is among its competing phases.", "r²SCAN can give a metal moments that are too large, or that the real one lacks, and can choose the wrong order.", "r²SCAN's large moments on Cr made several metals' volumes over 5% too large in our tests."], "caution": "The crystal's structure or ground state is in some doubt; see the notes after the results.", "values": {"plasma_frequency_eV": 3.35, "rms_fermi_velocity_1e5_m_per_s": 2.89, "resistivity_times_mean_free_path_1e-16_ohm_m2": 14.3, "lowest_plasma_frequency_eV": 3.31, "highest_plasma_frequency_eV": 3.4, "resistivity_times_mean_free_path_along_best_axis_1e-16_ohm_m2": 12.9, "resistivity_times_mean_free_path_along_worst_axis_1e-16_ohm_m2": 15.1}, "structure": {"cell": {"a": 2.693, "b": 4.196, "c": 4.544}, "sites": [["Cr", "1a", 0, 0, 0], ["Cr", "1b", 0, 0.5, 0.343], ["Co", "1c", 0.5, 0, 0.4918], ["Ir", "1d", 0.5, 0.5, 0.8348]], "relaxed_in": "r²SCAN", "starting_structure": "a calculated one from the Alexandria database"}, "ground_state": {"method": "r²SCAN", "program": "dft", "energy_above_hull_meV_per_atom": 139, "magnetic_order": "antiferromagnetic"}, "notes_on_the_results": {"notes": ["The plasma frequency is 3.40 eV along a, 3.35 along c and 3.31 along b, with a root mean square of 3.35. On their own k-mesh, these sums have 0.66 states per eV and atom at the Fermi level.", "The resistivity times λ is 12.9 × 10⁻¹⁶ Ω m² along b, 15.0 along c and 15.1 along a, with a harmonic mean of 14.3.", "The remaining notes are on the crystal's structure and ground state.", "In its magnetic order, a distortion strains the crystal by up to 0.3% and shifts atoms by up to 0.04 Å, which is averaged out in the structure that is given."]}, "run_times": {"this_property": ["r²SCAN single point with band energies, 7 runs (8 atoms, 2,048 k-points, spin-polarised): from 92 s (bands at 320 k-points) to 3.9 min (bands at 540 k-points) on 16 vCPUs, summing to 14 min.", "BoltzTraP2, band interpolation and Boltzmann transport, 3 runs (8 atoms, 18 bands): from 8 s (228 irreducible k-points) to 16 s (1,536 irreducible k-points) on 4 vCPUs (Intel Xeon), summing to 32 s.", "Together these used 3.8 vCPU-hours."]}}